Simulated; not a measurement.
{"formula": "Zn2Ga6Sn", "space_group": "C2/m", "property": "plasma frequency and Fermi velocity", "method": {"name": "r²SCAN", "program": "The DFT code and BoltzTraP2 26.3.1", "known_error": "In our tests on 28 metals, its plasma frequencies missed the measured ones by 13% in the median and were mostly too high, most of all in the magnets Fe and FeSn, at 1.7 and 2.6 times the measured."}, "notes": ["BoltzTraP2 interpolated the bands from 7634 irreducible k-points. The sums over the Fermi surface are at 300 K, without spin–orbit coupling. The plasma frequency is Drude's, unscreened. All electrons are taken to have one mean free path λ, which isn't calculated. Correlations that make electrons heavier are left out.", "The remaining notes are on the crystal's structure and ground state.", "r²SCAN puts grey tin, the reference for Sn, about 0.1 eV per atom too far below white tin, the metal (against the real difference in Mehl et al., arXiv:2010.07168). So a metal's formation energy can be about 0.1 eV too high for each Sn atom, as our fit to measured intermetallics also finds, with a wide scatter. That changes its energy above the hull only where elemental Sn is a competing phase."], "structure": {"cell": {"a": 4.218, "b": 12.578, "c": 6.494, "beta": 104.21}, "sites": [["Zn", "4g", 0, 0.1796, 0], ["Ga", "4i", 0.3072, 0, 0.134], ["Ga", "8j", 0.0736, 0.3203, 0.3151], ["Sn", "2c", 0, 0, 0.5]], "relaxed_in": "r²SCAN", "starting_structure": "a calculated one from the Alexandria database"}, "values": {"plasma_frequency_eV": 7.49, "rms_fermi_velocity_1e5_m_per_s": 10.8, "resistivity_times_mean_free_path_1e-16_ohm_m2": 10.1, "lowest_plasma_frequency_eV": 7.21, "highest_plasma_frequency_eV": 7.77, "resistivity_times_mean_free_path_along_best_axis_1e-16_ohm_m2": 9.33, "resistivity_times_mean_free_path_along_worst_axis_1e-16_ohm_m2": 11.1}, "ground_state": {"method": "r²SCAN", "program": "dft", "energy_above_hull_meV_per_atom": 85, "magnetic_order": "none"}, "notes_on_the_results": {"notes": ["The plasma frequency is 7.77 eV at 12° from [101], 7.47 at 13° from [10−1] and 7.21 along b, with a root mean square of 7.49. On their own k-mesh, these sums have 0.34 states per eV and atom at the Fermi level.", "The resistivity times λ is 9.33 × 10⁻¹⁶ Ω m² at 5° from [101], 10.1 at 20° from [10−1] and 11.1 along b, with a harmonic mean of 10.1."]}, "run_times": {"this_property": ["r²SCAN single point with band energies, 12 runs (9 atoms, 324 k-points): from 11 s (bands at 154 k-points) to 56 s (bands at 2,544 k-points) on 16 vCPUs (AMD EPYC), summing to 5.4 min.", "BoltzTraP2, band interpolation and Boltzmann transport, 4 runs (9 atoms): from 13 s (5 bands, 154 irreducible k-points) to 38 s (6 bands, 2,704 irreducible k-points) on 4 vCPUs (Intel Xeon), summing to 79 s.", "BoltzTraP2, band interpolation and Boltzmann transport (9 atoms, 6 bands, 7,634 irreducible k-points): 2.6 min on 32 vCPUs (AMD EPYC).", "Together these used 2.9 vCPU-hours."]}}